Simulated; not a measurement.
{"formula": "Mg3Ag2Zn2P4", "space_group": "P-3m1", "property": "relaxed structure and formation energy", "method": {"name": "r²SCAN", "program": "dft", "known_error": "On compounds other than oxides and halides in our tests, it missed measured formation enthalpies by 0.06 eV per atom and volumes by 1.6% on average. Its competing phases and elements may have used any of our builds. Put on one zero, their energies agreed within 0.13 meV per atom in nine of ten, but about one magnetic run in fifty ended in another state."}, "notes": ["The hull is built from a list of measured and predicted phases of these elements, in the same method. Most of those were relaxed by a learned potential and then loosely by DFT, which in a few left the potential's cell as it was.", "In our tests the cohesive energies of 22 transition metals missed by 0.4 eV per atom on average, and a compound carries its elements' errors in proportion.", "The states at the Fermi level are averaged over about 0.1 eV.", "A label such as Mg1 counts that element's sites, in the structure's order.", "Our list of phases has no other structure of this formula, so none was compared."], "caution": "Some of these results are doubtful; see the notes after them.", "structure": {"cell": {"a": 4.122, "c": 13.463}, "sites": [["Mg", "1a", 0, 0, 0], ["Mg", "2c", 0, 0, 0.2637], ["Ag", "2d", "1/3", "2/3", 0.1483], ["Zn", "2d", "1/3", "2/3", 0.5661], ["P", "2d", "1/3", "2/3", 0.381], ["P", "2d", "1/3", "2/3", 0.8767]], "relaxed_in": "r²SCAN", "before_relaxation": {"source": "a guess, made by putting other elements into a structure that a learned potential had relaxed, and scaling its cell", "space_group": "P-3m1", "cell": {"a": 4.045, "c": 13.879}, "sites": [["Mg", "1a", 0, 0, 0], ["Mg", "2c", 0, 0, 0.2735], ["Ag", "2d", "1/3", "2/3", 0.1367], ["Zn", "2d", "1/3", "2/3", 0.5631], ["P", "2d", "1/3", "2/3", 0.3918], ["P", "2d", "1/3", "2/3", 0.8627]]}}, "values": {"formation_energy_eV_per_atom": -0.291, "energy_above_hull_meV_per_atom": 200, "cohesive_energy_eV_per_atom": 2.78, "band_gap_eV": 0.0, "states_at_fermi_level_per_eV_per_atom": 0.09, "unenhanced_sommerfeld_coefficient_mJ_per_K2_per_mol_of_atoms": 0.21, "density_g_per_cm3": 4.55, "volume_Å3_per_atom": 18.01, "magnetic_order": "none", "dimensions_of_bonding": 3, "is_polar": false, "nearest_neighbours_Å": {"Ag–P": 2.4, "Zn–P": 2.48, "Mg–Ag": 2.84, "Mg–P": 2.86}, "neighbours": {"Mg1": "6 P at 2.90 Å and 6 Ag at 3.11 Å [MgP₆ octahedron]", "Mg2": "3 Ag at 2.84 Å, 6 P (3 at 2.86 and 3 at 3.04 Å) and 3 Zn at 3.30 Å [MgP₆ octahedron, angles 85 to 92°]", "Ag": "4 P (3 at 2.40 and 1 at 3.13 Å) and 6 Mg (3 at 2.84 and 3 at 3.11 Å) [1 more P at 3.66 Å]", "Zn": "4 P (3 at 2.48 and 1 at 2.49 Å), 3 Zn at 2.97 Å and 3 Mg at 3.30 Å [ZnP₄ tetrahedron]", "P1": "4 Zn (3 at 2.48 and 1 at 2.49 Å), 3 Mg at 2.86 Å and 1 Ag at 3.13 Å", "P2": "3 Ag at 2.40 Å and 6 Mg (3 at 2.90 and 3 at 3.04 Å)"}, "shortest_distances_of_other_pairs_Å": {"Mg–Mg": 3.55}, "lowest_mixture_of_other_formulas": [{"formula": "Mg3P2", "space_group": "Ia-3", "share_of_atoms": 0.341, "formation_energy_eV_per_atom": -0.824, "structure_is_from": "the Materials Project"}, {"formula": "MgZn2P2", "space_group": "P-3m1", "share_of_atoms": 0.341, "formation_energy_eV_per_atom": -0.487, "structure_is_by_analogy": true}, {"formula": "Ag", "share_of_atoms": 0.182}, {"formula": "ZnP2", "space_group": "P4_32_12", "share_of_atoms": 0.136, "formation_energy_eV_per_atom": -0.331, "structure_is_from": "the Materials Project"}], "energy_above_that_mixture_meV_per_atom": 200}, "notes_on_the_results": {"notes": ["DFT reaches this structure both by itself and after a learned potential has taken the relaxation's first steps. No distortion of lower symmetry was looked for, except any that an order of spins or orbitals brings, so the crystal may be unstable against one.", "In a separate calculation of its elastic constants at 0 K, a strain lowered the structure's energy, so it came out mechanically unstable. These values are for it undistorted.", "Through its 6 P, Mg1 shares faces with 2 Mg, edges with 6 Mg and 6 Ag, and corners with 12 Mg (Mg–P–Mg 133°) and 6 Ag. Through its 6 P, Mg2 shares faces with 1 Mg and 3 Ag, edges with 6 Mg and 3 Zn, and corners with 6 Mg (Mg–P–Mg 133°), 3 Ag and 6 Zn. Through its 4 P, Ag shares faces with 3 Mg, edges with 3 Mg, and corners with 6 Mg, 6 Ag (Ag–P–Ag 118°) and 4 Zn. Through its 4 P, Zn shares edges with 3 Mg and 3 Zn, and corners with 6 Mg, 4 Ag and 6 Zn (Zn–P–Zn 112°).", "The formation energy is relative to hcp Mg, fcc Ag, hcp Zn and black P (measured enthalpies usually start from red P or else from white P, which lies higher).", "No lower state came from starting with parallel spins.", "It has no gap, as the valence and conduction bands overlap, by at least 0.42 eV."]}, "run_times": {"relaxation_and_ground_state": ["The learned potential PET-MAD, first guess at the structure, which DFT may not use (11 atoms): 18 s on 4 vCPUs (AMD EPYC).", "r²SCAN single point, 6 runs (11 atoms): from 6 s (225 k-points, light settings) to 13 s (576 k-points) on 4 vCPUs, summing to 59 s.", "r²SCAN relaxation (11 atoms, 225 k-points, 6 steps): 6 s on 16 vCPUs (AMD EPYC).", "r²SCAN relaxation (11 atoms, 98 k-points, 6 steps): 16 s on 4 vCPUs (AMD EPYC).", "r²SCAN single point with band energies, 2 runs (11 atoms, 225 k-points): 11 s (bands at 146 k-points) and 18 s (bands at 508 k-points) on 16 vCPUs (AMD EPYC).", "r²SCAN single point with band energies, 2 runs (11 atoms, 225 k-points): 12 s (bands at 9 k-points) and 14 s (bands at 31 k-points) on 4 vCPUs (AMD EPYC).", "Together these used 17 vCPU-minutes."]}}